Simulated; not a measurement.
{"formula": "Y3Mg3AgGa2", "space_group": "P-62m", "property": "electric field gradients and quadrupole couplings", "method": {"name": "r²SCAN", "program": "dft", "known_error": "In our tests on 74 crystals, 83 quadrupole couplings of various elements lay typically 10% from the measured ones, and within 25% four times in five, though small ones can be far off."}, "notes": ["The gradients are for atoms at rest. Vzz is the tensor's principal value of largest size. A coupling is the size of eQVzz/h, for the isotope's tabulated quadrupole moment Q (Stone, IAEA, INDC(NDS)-0833, 2021)."], "caution": "Some of these results are doubtful; see the notes after them.", "values": {"sites": {"Y": {"Vzz_1e21_V_per_m2": -5.09, "asymmetry": 0.74}, "Mg": {"Vzz_1e21_V_per_m2": 0.1, "asymmetry": 0.42, "isotope": "25Mg", "quadrupole_coupling_size_MHz": 0.462, "highest_NQR_line_MHz": 0.134}, "Ag": {"Vzz_1e21_V_per_m2": 2.08, "asymmetry": 0.0}, "Ga": {"Vzz_1e21_V_per_m2": -4.21, "asymmetry": 0.0, "Vzz_axis": "along c", "isotope": "69Ga", "quadrupole_coupling_size_MHz": 17.4, "highest_NQR_line_MHz": 8.7}}}, "structure": {"cell": {"a": 7.365, "c": 4.358}, "sites": [["Y", "3f", 0.4222, 0, 0], ["Mg", "3g", 0.7547, 0, 0.5], ["Ag", "1a", 0, 0, 0], ["Ga", "2d", "1/3", "2/3", 0.5]], "relaxed_in": "r²SCAN", "starting_structure": "a calculated one from the Open Quantum Materials Database"}, "ground_state": {"method": "r²SCAN", "program": "dft", "energy_above_hull_meV_per_atom": 0, "magnetic_order": "none"}, "notes_on_the_results": {"notes": ["By Löwdin's projections, Ga's p orbital along the axis of Vzz holds 1.05 electrons, and the two across it 1.05 each on average. These counts move charge from anions to cations, so they compare only between sites with like neighbours, and to about 0.03 electron. In our tests an imbalance of under 0.2 electron followed the gradient poorly.", "At Y, Mg and Ag, a coarser mesh of k-points may change the gradient by up to a quarter, or by 0.04 × 10²¹ V/m² where it is small."]}, "run_times": {"this_property": ["r²SCAN single point with electric field gradients (9 atoms, 2,299 k-points): 18 s on 16 vCPUs (AMD EPYC).", "r²SCAN single point with electric field gradients (9 atoms, 1,215 k-points): 31 s on 4 vCPUs (AMD EPYC).", "r²SCAN single point (9 atoms, 588 k-points): 28 s on 4 vCPUs (AMD EPYC).", "Together these used 8.7 vCPU-minutes."]}}